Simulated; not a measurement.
{"formula": "PtTe2", "space_group": "P-3m1", "property": "thermal expansion", "method": {"name": "the quasi-harmonic approximation to first order (Grüneisen's relation), by finite displacements in r²SCAN+rVV10", "program": "The DFT code for the forces and stresses, with our own scripts for the phonons and their sums", "known_error": "In our test of r²SCAN+rVV10 on four simple layered crystals, none of them a halide, a metal or a magnet, the mean coefficient was up to 15% from the measured one, and an axis's up to a third."}, "notes": ["The phonons are frozen waves at the 6 distinct wavevectors of a superlattice 12.1 Å across, in supercells of up to 18 atoms, with the crystal pulled and pushed by up to 0.8%. The modes that bend and part the layers lie in a small part of the zone, so our own scripts interpolate the force constants to a dense mesh, leaving out the long-range field of any polar mode.", "The modes and the stiffness are kept as at 0 K, so above 300 K a real crystal's coefficient usually rises further than these do.", "The full quasi-harmonic approximation, which lets the crystal soften as it swells, is no surer than the first order. Here the full approximation takes each frequency as a straight line in the strain. In our test on seven cubic crystals, a fifth to a third of its rise over the first-order value came from that simplification.", "The listed modes are at the volume of 0 K, and their Grüneisen parameters are for pressure from all sides. A single mode's is less sure than a group's, above all at a low frequency.", "In a metal the axes are much less sure than their mean.", "Left out are defects, melting and other changes of phase, and any anharmonicity beyond the modes' shift with strain.", "A mean coefficient is over the directions, and at one temperature unless a range is named. The bulk moduli are Reuss's bound. Those at 0 and 300 K are the static lattice's at those temperatures' volumes, so they have only the softening that comes from swelling. The modes are grouped by frequency, and their Grüneisen parameters are weighted by heat capacity. Those, the thermal pressures and any compliances are at the volume of 0 K with zero-point motion, and the mean coefficient is the thermal pressure over three times the modulus there.", "Wavevectors q are in the reciprocal axes of the conventional cell.", "The values leave out spin–orbit coupling."], "caution": "Some of these results are doubtful; see the notes after them.", "values": {"mean_linear_expansion_at_300_K_1e-6_per_K": 11.7, "expansion_by_axis_at_300_K_1e-6_per_K": {"a": 5.8, "b": 5.8, "c": 23}, "thermal_pressure_by_axis_at_300_K_MPa_per_K": {"a": 2.0, "b": 2.0, "c": 1.5}, "compliances_at_0_K_per_TPa": null, "mean_linear_expansion_by_temperature_1e-6_per_K": {"100 K": 10.1, "200 K": 11.4, "300 K": 11.7, "400 K": 11.8, "500 K": 11.8, "700 K": 11.8, "1000 K": null, "1300 K": null}, "mean_linear_expansion_from_300_to_1000_K_1e-6_per_K": null, "fully_quasi_harmonic_expansion_at_300_K_1e-6_per_K": 13.9, "electrons_part_of_expansion_1e-6_per_K": -0.1, "mean_gruneisen_parameter_at_300_K": 0.96, "mean_frequency_by_third_of_the_modes_cm-1": {"lowest": 73, "middle": 131, "highest": 164}, "gruneisen_parameter_by_third_of_the_modes": {"lowest": 1.8, "middle": 0.5, "highest": 0.6}, "part_of_mean_expansion_by_third_of_the_modes_1e-6_per_K": {"lowest": 7.3, "middle": 2.2, "highest": 2.2}, "thermal_pressure_at_300_K_MPa_per_K": 1.6, "zero_point_swelling_percent_of_volume": 0.24, "volume_at_300_K_Å3_per_atom": 25.27, "density_at_300_K_g_per_cm3": 9.86, "static_bulk_modulus_GPa": 45, "bulk_modulus_at_0_K_GPa": null, "bulk_modulus_at_300_K_GPa": null, "heat_capacity_at_constant_pressure_at_300_K_J_per_K_mol_atoms": 24.7, "specific_heat_at_300_K_J_per_g_K": 0.164, "electrons_part_of_heat_capacity_J_per_K_mol_atoms": 0.3, "calculated_wavevectors": [{"at": "Γ", "modes_as_cm-1_and_gruneisen_parameter": [[110, 0.0], [110, 0.0], [156, 1.0], [165, 0.2], [170, 0.59], [170, 0.59]]}, {"at": "A", "modes_as_cm-1_and_gruneisen_parameter": [[35, 6.1], [35, 6.1], [45, 8.7], [122, 0.3], [122, 0.3], [150, 0.3], [169, 0.3], [175, 0.57], [175, 0.57]]}, {"at": "q = (1/3, 0, 1/3)", "modes_as_cm-1_and_gruneisen_parameter": [[61, 3.2], [69, 1.5], [96, 0.4], [118, 0.3], [136, 0.6], [152, 0.8], [159, 0.6], [163, 0.5], [171, 0.67]]}, {"at": "q = (0, 1/3, 1/6)", "modes_as_cm-1_and_gruneisen_parameter": [[52, 2.3], [60, 0.5], [94, 0.8], [117, 0.5], [126, 0.5], [149, 0.8], [159, 0.3], [165, 0.7], [167, 0.6]]}, {"at": "K", "modes_as_cm-1_and_gruneisen_parameter": [[81, 1.2], [102, 0.6], [102, 0.6], [108, 0.4], [108, 0.4], [155, 0.9], [157, 0.7], [157, 0.7], [157, 0.2]]}, {"at": "H", "modes_as_cm-1_and_gruneisen_parameter": [[86, 1.4], [115, 0.7], [115, 0.7], [120, 0.3], [120, 0.3], [148, 0.5], [158, 0.6], [162, 0.9], [162, 0.9]]}]}, "measured": ["The measured heat capacity is 25.04 J/(K·mol of atoms), at 298.15 K, by relaxation and adiabatic calorimetry (Chareev et al., 2023).", "Measured: density 10.16 g/cm³ (moncheite).", "Measured: heat capacity 25.17 J/(K·mol of atoms) (301 K).", "Measured: heat capacity 75.12 J/(mol K) (298.15 K, adiabatic calorimetry).", "Measured: linear thermal expansion coefficient 5.8 10⁻⁶/K (Cd(OH)2 type, powder, along a, 293 to 1143 K, high-temperature X-ray diffraction).", "Measured: linear thermal expansion coefficient 27 10⁻⁶/K (Cd(OH)2 type, powder, along c, 293 to 864 K, high-temperature X-ray diffraction).", "Measured: volume 24.43 Å³/atom (diffraction)."], "structure": {"cell": {"a": 4.041, "c": 5.301}, "sites": [["Pt", "1a", 0, 0, 0], ["Te", "2d", "1/3", "2/3", 0.2569]], "relaxed_in": "r²SCAN+rVV10", "starting_structure": "a measured one from the Crystallography Open Database"}, "ground_state": {"method": "r²SCAN+rVV10", "program": "dft", "energy_above_hull_meV_per_atom": 0, "magnetic_order": "none"}, "notes_on_the_results": {"notes": ["As a check, a set that samples the zone more coarsely (the 4 distinct wavevectors of a superlattice 8.1 Å across, in supercells of up to 6 atoms) gives a mean coefficient of 11.4 × 10⁻⁶/K and a mean Grüneisen parameter of 0.94. Along an axis the two sets' coefficients differ by up to 1.8 × 10⁻⁶/K.", "By 1000 K its length along an axis has changed by over 1.7%, beyond which this first-order theory isn't trusted. At face value, and if the crystal stays solid, its mean coefficients in 10⁻⁶/K are 11.7 at 1000 K, 11.7 at 1300 K and an average of 11.8 from 300 to 1000 K, none of which is counted as a result.", "In the coarser set of wavevectors, the Grüneisen parameters of the groups of modes differ by up to 0.10, and their mean frequencies by up to 2%.", "Modes with a negative Grüneisen parameter cancel under 1% of what the rest adds to the mean coefficient. In the coarser set that share is 0%.", "The bulk modulus changes far more steeply with the volume than a crystal's usually does. So only the static one is counted as a result, and the coefficients, which are divided by that at 0 K, are less sure.", "In DFT the crystal has no imaginary mode at the wavevectors that were calculated for these numbers, at the volume that it has at rest. The electrons are smeared by 0.25 eV, which can hide an instability that comes from states near the Fermi level. The crystal is stable throughout the zone in the learned potentials PET-OMAD, PET-MAD and PET-OMat, on structures that the potentials relaxed and DFT didn't.", "A separate calculation of its harmonic spectrum, by frozen waves, found no imaginary mode at its own wavevectors."]}, "run_times": {"this_property": ["The learned potential PET-OMAD, relaxation, and quasi-harmonic phonons in supercells (3-atom unit cell): 41 s on 4 vCPUs (AMD EPYC).", "The learned potential PET-MAD, relaxation, and quasi-harmonic phonons in supercells (3-atom unit cell): 58 s on 4 vCPUs (AMD EPYC).", "The learned potential PET-OMat, relaxation, and quasi-harmonic phonons in supercells (3-atom unit cell): 35 s on 4 vCPUs (AMD EPYC).", "r²SCAN+rVV10 single point, 72 runs: from 12 s (3 atoms, 360 k-points) to 35 s (6 atoms, 200 k-points) on 4 vCPUs (AMD EPYC), summing to 26 min.", "r²SCAN+rVV10 single point, 48 runs: from 10 s (9 atoms, 120 k-points) to 57 s (18 atoms, 72 k-points) on 16 vCPUs, summing to 15 min.", "Together these used 6.0 vCPU-hours."]}}